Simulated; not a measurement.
{"what": "The passage of one In atom through monolayer 1H-WSe₂ with two neighbouring Se vacancies in the upper face.", "series": ["Metals through monolayer 1H-WSe₂ with two neighbouring Se vacancies in the upper face (the metal changes)", "In through openings in monolayer 1H-WSe₂ (the opening changes)"], "method": "Plane-wave PAW DFT in our DFT code, with a smooth cutoff about 450 eV, Gaussian smearing of 0.01 eV, a dipole correction and a search for lower electronic states at each minimum and top. Structures, and every value that names no other method, are from r²SCAN+rVV10 on Γ alone, at its own lattice constant. The values of HSE06+rVV10, rev-vdW-DF2, RPBE are single points at those structures, and not their own minima or saddles. HSE06's rVV10 has our DFT code's own fitted damping. RPBE has no dispersion. Each value under energies includes the change that r²SCAN+rVV10 gave on a Γ-centred 3×3 k-mesh. The periodic cell is neutral, with one guest, and the sheet free-standing, with no substrate, metal film or field. Energies are static, with no zero-point or thermal terms, and with collinear spin and no spin–orbit coupling.", "search": "The learned potential PET-MAD-S 1.6 proposed the structures: it dropped the atom on up to ten spots of each face (or of one, where they're alike) and put it at 16 random places in the sheet, all within 2.3 Å of the defect's middle, and relaxed 14 ways through, of which 1 had its minima relaxed in DFT. The minima and tops given here were then relaxed in r²SCAN+rVV10, with every atom free and the cell fixed, the tops by a climbing elastic band. The atom was also dropped into the widest channel in r²SCAN+rVV10 itself. The path is the lowest over all those hops, which may be joined through copies by symmetry. Hops that looked far lower than the highest weren't climbed. No path was tried on which the atom stays behind in place of one of the sheet's, so a lower route may exist.", "lab_check": "The barriers are unchecked, as we found no measured one for a metal's passage through a known opening. Against related measurements, mostly on supported sheets or bulk crystals, r²SCAN+rVV10 missed two of our marks. Taking a top under the free atom's energy plus 0.3 eV as passable, it gave 4 of 5 reported outcomes (3 of them inferred with DFT's help), but not the only one that was blocked, Au at bilayer silica. For K on graphene it gave a binding 46% (0.46 eV) stronger, and a height just over 7% lower, than those on graphite, against marks of 25% and 7%. It met our marks on 6 bond lengths in graphene's holes (1.2% off on average; 4 are EXAFS fits of N-doped carbon powders) and on adatoms' sites and magnetism (5 of 6 right, but not Co's site).", "known_errors": "The search can miss a lower path or minimum. A second one, with other random starts and twice the effort, moved 5 of 58 random cases' barriers by over 0.1 eV: one down by 0.4 eV (53%), and four up by 8 to 14%. Another learned potential led DFT to a barrier over 0.1 eV lower in 2 of 27 (by 4 to 5%), and to such a deeper minimum in 1 of 28 (by 7% of its binding). Cells about twice as large moved 10 barriers by 0.05 eV on average (1.5% of their mean, but 45% of the smallest), and their binding energies by up to 7%, though the cases that depend most on the k-mesh weren't among them. In 4 cases VASP, on the same structures, differed by up to 0.02 eV in the barrier (at most 8%) and up to 0.13 eV in the binding energy (29% of that one).", "definitions": "A minimum counts if the guest has pulled none of the sheet's atoms from its place and lies within 3.1 Å of the defect's axis, or else only where no other was found. A landing is the lowest such one that an atom dropped from that side relaxed into, which can lie within the sheet, or at which the proposed paths stopped at over 2.2 Å from the middle on that side, if the way from there has the same top. A barrier is the path's top over that landing, so it leaves out the energy to get away again afterwards. The binding energy is the free atom's and the empty sheet's, less that of the deepest minimum that counts, which needn't lie on the path. A height is over the sheet's middle plane, as that lies about the atom. The solid metal is tetragonal In.", "empty_sheet": {"cell": "W27Se52", "unstrained_lattice_constant_A": 3.299, "faces_are_alike": false, "widest_straight_channel_radius_to_the_nuclei_A": 1.67, "cell_moment_muB": {"r²SCAN+rVV10": 0.0, "HSE06+rVV10": 0.0, "rev-vdW-DF2": 0.0, "RPBE": 0.0}, "highest_filled_and_lowest_empty_level_from_the_upper_vacuum_eV": {"r²SCAN+rVV10": [-5.39, -4.25], "HSE06+rVV10": [-5.62, -4.1]}, "about": "This is the lowest form that was found from starts near the plain cut. One whose atoms have hopped to other sites could be lower.", "largest_move_as_the_opening_relaxed_A": 0.35}, "free_atom_moment_muB": {"r²SCAN+rVV10": 1.0, "HSE06+rVV10": 1.0, "rev-vdW-DF2": 1.0, "RPBE": 1.0}, "energies": {"barrier_from_above_eV": {"r²SCAN+rVV10": 4.61, "HSE06+rVV10": 4.7, "rev-vdW-DF2": 4.69, "RPBE": 4.71}, "barrier_from_below_eV": {"r²SCAN+rVV10": 3.85, "HSE06+rVV10": 3.85, "rev-vdW-DF2": 3.95, "RPBE": 4.1}, "binding_energy_eV": {"r²SCAN+rVV10": 2.34, "HSE06+rVV10": 2.52, "rev-vdW-DF2": 2.17, "RPBE": 1.49}, "top_over_the_free_atom_eV": {"r²SCAN+rVV10": 2.27, "HSE06+rVV10": 2.18, "rev-vdW-DF2": 2.52, "RPBE": 3.22}, "deepest_minimum_over_the_solid_metal_eV": {"r²SCAN+rVV10": 0.31}, "top_over_the_solid_metal_eV": {"r²SCAN+rVV10": 4.91}, "deepest_minimum_over_an_adatom_on_the_perfect_sheet_eV": {"r²SCAN+rVV10": -1.42, "HSE06+rVV10": -1.6, "rev-vdW-DF2": -1.24, "RPBE": -1.1}, "top_over_an_adatom_on_the_perfect_sheet_eV": {"r²SCAN+rVV10": 3.18, "HSE06+rVV10": 3.11, "rev-vdW-DF2": 3.45, "RPBE": 3.61}}, "agreement": {"barrier_from_above": "The 4 functionals span 0.10 eV (2% of r²SCAN+rVV10's value), and agree on the sign.", "binding_energy": "The 4 functionals span 1.03 eV (44% of r²SCAN+rVV10's value), and agree on the sign.", "top_over_the_free_atom": "The 4 functionals span 1.04 eV (46% of r²SCAN+rVV10's value), and agree on the sign."}, "rates": {"about": "log₁₀ of the passages a second of an atom at the upper landing, by Arrhenius's law with an assumed, and not calculated, attempt frequency of 10¹³ per second. It leaves out getting away on the far side, and the atom's leaving by easier ways.", "at_100_C": {"r²SCAN+rVV10": -49.3, "HSE06+rVV10": -50.5, "rev-vdW-DF2": -50.3, "RPBE": -50.6, "spread_in_decades": 1.4}, "at_400_C": {"r²SCAN+rVV10": -21.5, "HSE06+rVV10": -22.2, "rev-vdW-DF2": -22.1, "RPBE": -22.3, "spread_in_decades": 0.7}}, "landing_from_above": {"height_A": 2.84, "nearest_neighbours_A": {"Se": [3.22, 3.24], "W": [3.27, 3.35, 3.48]}, "guest_hirshfeld_moment_muB": 0.05, "guest_bader_charge_e": 0.46, "largest_move_of_a_sheet_atom_A": 0.11, "cell_moment_muB": {"r²SCAN+rVV10": 1.0, "HSE06+rVV10": 1.0, "rev-vdW-DF2": 1.0, "RPBE": 1.0}, "highest_filled_and_lowest_empty_level_from_the_upper_vacuum_eV": {"r²SCAN+rVV10": [-4.74, -4.2], "HSE06+rVV10": [-4.97, -4.04]}}, "landing_from_below": {"height_A": -3.91, "nearest_neighbours_A": {"Se": [2.95, 2.96, 2.96]}, "guest_hirshfeld_moment_muB": 0.0, "guest_bader_charge_e": 0.67, "largest_move_of_a_sheet_atom_A": 0.11, "cell_moment_muB": {"r²SCAN+rVV10": 1.0, "HSE06+rVV10": 1.0, "rev-vdW-DF2": 1.0, "RPBE": 1.0}, "highest_filled_and_lowest_empty_level_from_the_upper_vacuum_eV": {"r²SCAN+rVV10": [-4.67, -4.2], "HSE06+rVV10": [-4.91, -4.06]}}, "top_of_the_path": {"height_A": -2.38, "nearest_neighbours_A": {"Se": [2.43, 2.45, 2.57], "W": [2.94]}, "guest_hirshfeld_moment_muB": 0.06, "guest_bader_charge_e": 0.86, "sheet_bonds_opened": ["Se–W from 2.49 to 3.97 Å", "Se–W from 2.51 to 3.69 Å"], "largest_move_of_a_sheet_atom_A": 0.87, "cell_moment_muB": {"r²SCAN+rVV10": 1.0, "HSE06+rVV10": 1.0, "rev-vdW-DF2": 1.0, "RPBE": 1.0}, "highest_filled_and_lowest_empty_level_from_the_upper_vacuum_eV": {"r²SCAN+rVV10": [-5.21, -4.56], "HSE06+rVV10": [-5.46, -4.41]}, "energy_of_bending_the_sheet_alone_eV": 5.62}, "path": {"about": "From above to below, in r²SCAN+rVV10, without the finer mesh. Energies count from the landing from above, and the images' include the smearing's entropy.", "steps": [{"minimum_eV": 0.0, "height_A": 2.84, "nearest_neighbours_A": {"Se": [3.22, 3.24], "W": [3.27, 3.35, 3.48]}}, {"hop": "climbed", "top_eV": 4.57, "images_height_A": [2.84, 1.68, 1.3, 0.49, -0.43, -1.29, -2.38, -3.18, -3.91], "images_eV": [0.0, 1.03, 2.39, 3.49, 3.79, 4.19, 4.57, 2.97, 0.75], "images_cell_moment_muB": [1.0, 1.0, 1.0, 1.0, 1.0, 1.0, 1.0, 1.0, 1.0]}, {"minimum_eV": 0.75, "height_A": -3.91, "nearest_neighbours_A": {"Se": [2.95, 2.96, 2.96]}}], "crosses_this_far_from_the_axis_A": 1.3}, "structures": {"about": "Cartesian positions in Å, from r²SCAN+rVV10, of the guest and of 24 of the sheet's atoms about its way.", "cell": [[14.846, 8.572, 0.0], [-14.846, 8.572, 0.0], [0.0, 0.0, 17.0]], "empty": ["W 2.30 -0.55 -0.15", "Se 3.95 -1.41 1.60", "Se 4.11 -1.41 -1.70", "Se -3.97 1.44 1.63", "Se -4.11 1.45 -1.69", "W -0.72 -0.41 -0.25", "Se 0.80 -1.45 -1.93", "W -2.35 2.32 -0.11", "Se -0.86 1.42 -1.93", "Se -2.41 4.18 1.62", "Se -2.49 4.28 -1.70", "W 0.68 2.27 -0.15", "Se 2.18 1.26 1.59", "Se 2.45 1.41 -1.73", "Se 0.75 4.13 1.60", "Se 0.83 4.26 -1.70", "W -2.40 -3.26 -0.02", "Se -0.74 -4.16 1.63", "Se -0.80 -4.28 -1.69", "W 0.84 -3.19 -0.11", "Se 2.41 -4.18 1.62", "W -4.03 -0.44 -0.02", "Se -2.20 -1.27 1.57", "Se -2.45 -1.41 -1.76"], "landing_from_above": ["In -0.81 1.40 2.68", "W 2.31 -0.58 -0.15", "Se 3.96 -1.43 1.60", "Se 4.12 -1.41 -1.71", "Se -3.99 1.46 1.63", "Se -4.12 1.44 -1.68", "W -0.64 -0.49 -0.24", "Se 0.84 -1.48 -1.96", "W -2.37 2.40 -0.10", "Se -0.87 1.40 -1.86", "Se -2.44 4.24 1.65", "Se -2.50 4.31 -1.71", "W 0.66 2.28 -0.10", "Se 2.22 1.24 1.60", "Se 2.44 1.41 -1.70", "Se 0.75 4.16 1.63", "Se 0.82 4.26 -1.68", "W -2.40 -3.28 -0.03", "Se -0.73 -4.17 1.61", "Se -0.80 -4.30 -1.71", "W 0.84 -3.21 -0.14", "Se 2.42 -4.19 1.61", "W -4.03 -0.45 -0.01", "Se -2.20 -1.31 1.58", "Se -2.44 -1.41 -1.74"], "landing_from_below": ["In -0.95 -0.55 -4.11", "W 2.30 -0.57 -0.15", "Se 3.94 -1.42 1.60", "Se 4.13 -1.41 -1.70", "Se -3.97 1.46 1.62", "Se -4.15 1.46 -1.71", "W -0.62 -0.36 -0.28", "Se 0.84 -1.50 -1.95", "W -2.39 2.38 -0.15", "Se -0.88 1.48 -1.95", "Se -2.42 4.19 1.62", "Se -2.51 4.32 -1.72", "W 0.66 2.28 -0.15", "Se 2.15 1.24 1.58", "Se 2.46 1.42 -1.73", "Se 0.74 4.13 1.60", "Se 0.84 4.28 -1.70", "W -2.38 -3.29 -0.03", "Se -0.72 -4.17 1.62", "Se -0.81 -4.32 -1.71", "W 0.86 -3.26 -0.15", "Se 2.42 -4.20 1.62", "W -4.04 -0.42 -0.03", "Se -2.15 -1.24 1.52", "Se -2.44 -1.41 -1.72"], "top_of_the_path": ["In -1.10 -0.27 -2.60", "W 2.40 -0.45 -0.18", "Se 3.94 -1.39 1.62", "Se 4.21 -1.44 -1.69", "Se -3.86 1.43 1.48", "Se -4.13 1.47 -1.76", "W -0.17 -0.85 0.12", "Se 1.04 -1.57 -2.02", "W -2.30 2.43 -0.28", "Se -0.79 2.13 -2.43", "Se -2.39 4.15 1.56", "Se -2.56 4.43 -1.74", "W 0.65 2.38 -0.26", "Se 2.12 1.33 1.54", "Se 2.49 1.49 -1.77", "Se 0.73 4.14 1.56", "Se 0.91 4.42 -1.72", "W -2.44 -3.35 -0.10", "Se -0.79 -4.19 1.60", "Se -0.84 -4.38 -1.75", "W 0.77 -3.30 -0.17", "Se 2.37 -4.18 1.62", "W -4.08 -0.47 -0.14", "Se -2.23 -1.33 1.46", "Se -2.96 -1.78 -2.10"]}, "run_times": ["relaxation with r²SCAN+rVV10 in our DFT code (3 atoms): 8 s on 8 vCPUs (AMD EPYC).", "starting structures, relaxed by the learned potential PET-MAD-S 1.6 (79 atoms): 58 s on 4 vCPUs (AMD EPYC).", "r²SCAN+rVV10 relaxations in our DFT code, with searches for lower electronic states, 23 runs (79 to 80 atoms): 139 to 754 s each on 16 vCPUs (AMD EPYC, AMD EPYC 9755).", "a search for resting places and paths, by the learned potential PET-MAD-S 1.6 (80 atoms): 928 s on 8 vCPUs (AMD EPYC).", "r²SCAN+rVV10 climbing elastic band in our DFT code, with a search for lower electronic states at its top (80 atoms): 4,642 s on 16 vCPUs (Intel Xeon).", "single points in our DFT code, with searches for lower electronic states, by r²SCAN+rVV10, rev-vdW-DF2, RPBE, 5 runs (1 to 80 atoms): 237 to 2,348 s each on 16 vCPUs (AMD EPYC, Intel Xeon).", "HSE06+rVV10 single point in our DFT code, started from r²SCAN+rVV10's, with searches for lower electronic states, 4 runs (1 to 80 atoms): 30 to 50 s each on one H100.", "single points in our DFT code, with searches for lower electronic states, by r²SCAN+rVV10 (79 atoms): 732 s on 16 vCPUs (Intel Xeon).", "HSE06+rVV10 single point in our DFT code, started from r²SCAN+rVV10's, with searches for lower electronic states (79 atoms): 45 s on one H200.", "r²SCAN+rVV10 relaxation of the solid metal in our DFT code (1 atoms): 17 s on 8 vCPUs (AMD EPYC)."]}